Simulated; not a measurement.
{"formula": "SrTi4(PO4)6", "space_group": "R-3", "property": "phonon spectrum", "method": {"name": "harmonic phonons by finite displacements in r²SCAN", "program": "The DFT code for the forces and phonopy 4.13 for the interpolation, with our own scripts for the force constants and sums", "known_error": "In our tests of r²SCAN on insulators without moments, the highest optical frequency at Γ, without any longitudinal shift, was typically 1.3% from the measured one (91 crystals) and the entropy at 298 K 1.2% (62), with nine in ten within about 6 and 4%, but one soft polar mode was 30% too low."}, "notes": ["The force constants are from frozen waves at 4 distinct wavevectors, on a superlattice that is at least 16 Å across.", "The LO–TO splitting is from Born charges and ε∞ found by perturbation theory with r²SCAN.", "The optical frequencies at Γ are without the shift of the longitudinal modes.", "The sums over the modes are given whether or not the crystal survives to each temperature, and leave out anharmonicity and thermal expansion.", "An instability between the calculated wavevectors could be missed, as could a weak one to a uniform strain.", "The Debye temperature is that of a Debye spectrum with the same mean frequency, and can lie far from the usual one, which rests on the sound waves.", "The dispersion's lines are in the reciprocal axes of the conventional cell, and run from Γ up to the wave that doubles the primitive cell. A point with * is interpolated, which is least sure for the lowest branches, and can make a real mode imaginary. At ζ = 0 the longitudinal modes have their shift for that direction. Only the lowest and the highest modes are listed, and … stands for the rest.", "Wavevectors q are in the reciprocal axes of the conventional cell.", "The remaining notes are on the crystal's structure and ground state.", "In a wide-gap oxide of Ti, V, Nb, Ta, Mo or W, the gap in r²SCAN is typically 0 to 15% below the measured edge of absorption, by our tests."], "structure": {"cell": {"a": 8.323, "c": 22.684}, "sites": [["Sr", "3a", 0, 0, 0], ["Ti", "6c", 0, 0, 0.1492], ["Ti", "6c", 0, 0, 0.3548], ["P", "18f", 0.003, 0.2856, 0.7482], ["O", "18f", 0.0142, 0.1889, 0.0908], ["O", "18f", 0.0142, 0.8187, 0.1942], ["O", "18f", 0.0716, 0.2179, 0.4002], ["O", "18f", 0.0767, 0.2187, 0.6976]], "relaxed_in": "r²SCAN", "starting_structure": "a calculated one from the Materials Project"}, "values": {"has_imaginary_modes": false, "highest_frequency_cm-1": 1236, "optical_frequencies_at_gamma_cm-1": [52, 52, 88, 88, 123, 123, 137, 141, 150, 150, 169, 169, 169, 170, 180, 180, 183, 186, 196, 199, 199, 219, 219, 234, 236, 242, 242, 256, 256, 280, 280, 290, 290, 292, 294, 295, 307, 314, 314, 328, 335, 335, 337, 337, 352, 354, 354, 372, 372, 392, 422, 422, 426, 430, 430, 438, 453, 454, 454, 483, 530, 530, 534, 534, 562, 567, 586, 586, 586, 594, 612, 612, 628, 638, 638, 652, 652, 673, 970, 970, 981, 981, 993, 993, 1000, 1000, 1001, 1002, 1007, 1007, 1019, 1021, 1021, 1049, 1049, 1053, 1053, 1054, 1078, 1194, 1202, 1211], "highest_longitudinal_frequency_at_gamma_cm-1": 1236, "frequencies_at_zone_boundary_cm-1": {"q = (0, 0, 3/2)": [28, 28, 79, 79, 110, 112, 112, 116, 117, 117, 127, 127, 150, 150, 156, 156, 168, 179, 179, 179, 192, 211, 211, 216, 228, 230, 230, 239, 251, 251, 256, 256, 263, 274, 274, 279, 280, 280, 304, 304, 306, 312, 332, 332, 334, 346, 346, 357, 357, 384, 384, 397, 397, 405, 428, 432, 440, 440, 441, 441, 455, 485, 509, 539, 539, 540, 540, 564, 574, 585, 589, 598, 598, 600, 600, 644, 644, 649, 649, 652, 662, 970, 970, 979, 979, 994, 994, 997, 997, 1004, 1007, 1010, 1010, 1020, 1020, 1050, 1050, 1053, 1053, 1064, 1066, 1175, 1184, 1207, 1235], "q = (0, 1/2, 1)": [28, 50, 71, 82, 89, 93, 101, 117, 120, 123, 133, 137, 137, 141, 143, 148, 155, 162, 172, 182, 189, 204, 206, 208, 230, 234, 238, 243, 250, 251, 256, 272, 276, 280, 284, 290, 293, 299, 301, 308, 309, 318, 326, 333, 335, 345, 351, 351, 372, 372, 376, 387, 388, 398, 410, 426, 428, 442, 443, 448, 452, 473, 479, 533, 537, 544, 546, 562, 563, 586, 593, 594, 597, 601, 605, 637, 638, 647, 654, 663, 665, 972, 975, 979, 987, 994, 995, 998, 999, 1004, 1006, 1008, 1014, 1014, 1019, 1045, 1049, 1056, 1059, 1062, 1064, 1172, 1199, 1205, 1216], "q = (1/2, 0, 1/2)": [34, 46, 80, 86, 87, 97, 104, 110, 114, 115, 124, 133, 145, 150, 156, 159, 166, 175, 191, 193, 201, 202, 208, 213, 215, 230, 233, 240, 243, 253, 256, 259, 273, 273, 275, 284, 290, 299, 300, 305, 311, 314, 321, 333, 341, 349, 354, 359, 362, 374, 375, 390, 407, 412, 418, 430, 432, 445, 445, 446, 452, 456, 467, 539, 542, 546, 547, 562, 568, 586, 588, 591, 595, 611, 613, 637, 641, 646, 647, 655, 667, 971, 975, 983, 986, 993, 995, 997, 998, 1003, 1007, 1009, 1012, 1015, 1022, 1047, 1050, 1053, 1055, 1064, 1067, 1181, 1198, 1207, 1209]}, "dispersion_cm-1": {"(ζ, 0, 0)": {"ζ = 0": [0, 0, 0, 52, 61, 88, 88, 123, 123, 137, 141, 150, 150, 169, 169, 169, 170, 180, 182, 183, "…", 1078, 1187, 1194, 1202, 1211], "ζ = 3/4*": [32, 41, 67, 83, 89, 98, 102, 119, 121, 123, 134, 139, 143, 149, 152, "…", 1070, 1167, 1196, 1206, 1225], "ζ = 3/2": [28, 50, 71, 82, 89, 93, 101, 117, 120, 123, 133, 137, 137, 141, 143, "…", 1064, 1172, 1199, 1205, 1216]}, "(ζ, ζ, 0)": {"ζ = 0": [0, 0, 0, 52, 61, 88, 88, 123, 123, 137, 141, 150, 150, 169, 169, 169, 170, 180, 182, 183, "…", 1078, 1187, 1194, 1202, 1211], "ζ = 1/3*": [43, 46, 69, 80, 88, 98, 103, 108, 115, 119, 124, 127, 142, 145, 152, "…", 1065, 1181, 1195, 1203, 1214], "ζ = 1/2": [28, 50, 71, 82, 89, 93, 101, 117, 120, 123, 133, 137, 137, 141, 143, "…", 1064, 1172, 1199, 1205, 1216]}, "(0, 0, ζ)": {"ζ = 0": [0, 0, 0, 52, 52, 88, 88, 123, 123, 137, 141, 150, 150, 169, 169, 169, 170, 180, 180, 183, 189, 196, 199, 199, "…", 1078, 1136, 1202, 1211, 1236], "ζ = 3/4*": [36, 36, 58, 58, 70, 91, 91, 122, 122, 130, 138, 151, 151, 157, 157, 165, 170, 177, 177, 181, 187, 203, 203, "…", 1073, 1150, 1203, 1204, 1235], "ζ = 3/2": [28, 28, 79, 79, 110, 112, 112, 116, 117, 117, 127, 127, 150, 150, 156, 156, 168, 179, 179, 179, 192, 211, 211, "…", 1066, 1175, 1184, 1207, 1235]}}, "density_of_states": {"bin_width_cm-1": 100, "percent_of_modes": [6, 15, 16, 13, 10, 10, 8, 0, 0, 7, 12, 2, 2]}, "mean_frequency_cm-1": 499, "mean_frequency_by_element_cm-1": {"Sr": 105, "Ti": 328, "P": 642, "O": 508}, "debye_temperature_of_the_mean_frequency_K": 957, "widest_gap_cm-1": 296, "branch_groups": [{"branches": 63, "range_cm-1": [0, 509], "kinetic_energy_percent": {"O": 70, "Ti": 16}}, {"branches": 4, "range_cm-1": [530, 551], "kinetic_energy_percent": {"O": 63, "P": 33}}, {"branches": 2, "range_cm-1": [561, 574], "kinetic_energy_percent": {"O": 68, "P": 28}}, {"branches": 6, "range_cm-1": [583, 615], "kinetic_energy_percent": {"O": 55, "P": 33, "Ti": 12}}, {"branches": 6, "range_cm-1": [628, 673], "kinetic_energy_percent": {"O": 63, "P": 28}}, {"branches": 14, "range_cm-1": [969, 1022], "kinetic_energy_percent": {"O": 62, "P": 38}}, {"branches": 6, "range_cm-1": [1045, 1078], "kinetic_energy_percent": {"O": 95}}, {"branches": 4, "range_cm-1": [1136, 1236], "kinetic_energy_percent": {"O": 66, "P": 34}}], "zero_point_energy_meV_per_atom": 92.7, "vibrational_free_energy_meV_per_atom": {"50 K": 93, "100 K": 91, "200 K": 84, "298 K": 71, "600 K": -1, "1000 K": -148}, "vibrational_entropy_J_per_K_mol_atoms": {"50 K": 1.2, "100 K": 3.9, "200 K": 10.2, "298 K": 15.9, "600 K": 29.2, "1000 K": 40.7}, "isochoric_heat_capacity_J_per_K_mol_atoms": {"50 K": 2.2, "100 K": 6.2, "200 K": 12.3, "298 K": 16.1, "600 K": 21.5, "1000 K": 23.5}, "isochoric_specific_heat_at_298_K_J_per_g_K": 0.663, "mean_on_site_force_constant_N_per_m": {"Sr": 95, "Ti": 390, "P": 979, "O": 350}, "rms_displacement_along_one_axis_at_298_K_Å": {"Sr": 0.168, "Ti": 0.068, "P": 0.069, "O": 0.103}, "rms_displacement_along_one_axis_at_0_K_Å": {"Sr": 0.055, "Ti": 0.039, "P": 0.039, "O": 0.06}, "rms_displacement_by_axis_at_298_K_Å": {"Sr": {"c": 0.065, "perpendicular to c": 0.201}, "Ti": {"c": 0.064, "perpendicular to c": 0.07}, "P": {"c": 0.07, "perpendicular to c": 0.068}, "O": {"c": 0.104, "perpendicular to c": 0.103}}}, "ground_state": {"method": "r²SCAN", "program": "dft", "energy_above_hull_meV_per_atom": 0, "magnetic_order": "none"}, "notes_on_the_results": {"notes": ["The zone's boundary is listed only where a wave doubles the cell. The softest mode there has 76% of its kinetic energy on Sr and 19% on O, and moves the atoms mostly perpendicular to c. Sr moves furthest."]}, "run_times": {"this_property": ["r²SCAN single point, 164 runs: from 15 s (35 atoms, 4×4×4 k-mesh) to 1.7 min (70 atoms, 32 k-points) on 16 vCPUs (AMD EPYC), summing to 2.3 h.", "r²SCAN DFPT permittivity and Born charges with their ground state (35 atoms, 25 k-points, further k-points of its own for the field's response): 27 s on 16 vCPUs (AMD EPYC).", "phonopy, phonon spectrum and thermal properties from given force constants (35 atoms): 16 s on 4 vCPUs (AMD EPYC).", "phonopy, phonon density of states from given force constants (35 atoms): 7 s on 4 vCPUs (AMD EPYC).", "phonopy, phonon dispersion from given force constants (35 atoms): 2 s on 4 vCPUs (AMD EPYC).", "Together these used 38 vCPU-hours."]}}